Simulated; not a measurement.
{"formula": "ScNbCo2Bi2", "space_group": "Pmn2_1", "property": "refractive index and optical absorption", "method": {"name": "r²SCAN by independent particles, moved to HSE06's gap, without excitons, local fields, phonons or spin–orbit coupling", "program": "dft", "known_error": "In our tests on 54 crystals with direct gaps over 1.2 eV, it missed the refractive index measured below the gap by 3% on average, while Abbe numbers were about a quarter too high, and absorption near the edge was often only half the measured."}, "notes": ["If p, d or f levels of Bi form a band edge, spin–orbit coupling mixes them, which can brighten a weak or forbidden transition, though not one that parity forbids.", "The onsets share the error of HSE06's gap. In our tests on eight compounds of Cr, Fe, Co or Ni without moments, HSE06's gap was always wider than the measured one, by 0.5 to 2.3 eV, about as much as it lay above plain r²SCAN's.", "The remaining notes are on the crystal's structure and ground state.", "r²SCAN puts the magnetic metals Cr, Fe and Co too low in energy beside many of their compounds, so one that has been made can seem unstable, most of all where that element is among its competing phases."], "caution": "The crystal's structure or ground state is in some doubt; see the notes after the results.", "structure": {"cell": {"a": 4.323, "b": 8.624, "c": 6.109}, "sites": [["Sc", "2a", 0, 0.1251, 0], ["Nb", "2a", 0, 0.6251, 0.0271], ["Co", "2a", 0, 0.3864, 0.2817], ["Co", "2a", 0, 0.8574, 0.2451], ["Bi", "2a", 0, 0.1213, 0.5], ["Bi", "2a", 0, 0.6283, 0.5297]], "relaxed_in": "r²SCAN", "starting_structure": "a calculated one from the Open Quantum Materials Database"}, "values": {"refractive_index_at_long_wavelengths": 4.38, "electronic_permittivity": 19.2, "refractive_index_at_589_nm": 6.58, "refractive_index_at_589_nm_by_polarisation": {"along a": 6.55, "along b": 6.61, "along c": 6.58}, "birefringence_at_long_wavelengths": 0.043, "birefringence_at_589_nm": 0.06, "abbe_number": null, "onset_of_direct_absorption_at_1_per_μm_eV": 1.59, "onset_above_band_gap_eV": 0.55, "onset_of_direct_absorption_at_10_per_μm_eV": 1.76, "direct_absorption_at_589_nm_per_μm": 43, "efficiency_of_an_ideal_solar_cell_0.5_μm_thick_by_direct_absorption_percent": 19.1}, "ground_state": {"method": "r²SCAN", "program": "dft", "energy_above_hull_meV_per_atom": 57, "magnetic_order": "none"}, "notes_on_the_results": {"notes": ["Every transition is moved up by 0.17 eV, which makes the least direct gap 1.08 eV, as in HSE06. The band gap in HSE06 is 1.04 eV, and without phonons nothing is absorbed between the two.", "The transition across r²SCAN's least direct gap, at Γ, is forbidden or nearly so: its Kane energy 2|p|²/m is under 0.01 eV. The first transition at that point whose mean Kane energy is 1 eV or more lies 1.58 eV higher.", "Direct absorption that is under 1 per μm, but can still matter in a thick piece, begins at the least direct gap of 1.08 eV.", "The polarisations' onsets lie close together: their spread, from where one reaches 1 per μm to where all do, is 0.04 eV.", "Up to 8 eV, the mean ε₂, smoothed, has a peak of 33 at 2.3 eV.", "Light of 589 nm lies above the direct gap, so the index there is the real part of a complex one, which we haven't tested and which can change fast with the wavelength. The mean index doesn't rise from 656 nm to 486, where it is 6.05 and 4.72, so it has no Abbe number.", "Sunlight (AM1.5G) offers 46.0 mA/cm² above the band gap of 1.04 eV, of which a film 500 nm thick on a mirror, with no reflection at its front, absorbs 28.1. With only the radiative loss of a perfect absorber with that gap, a film's efficiency would be 19.1%.", "The remaining notes are on the crystal's structure and ground state.", "Spin–orbit coupling narrows the gap in r²SCAN little, if at all. In our tests on such compounds of Pb, Bi or Po, that gap was typically 20 to 30% narrower than HSE06's, which may itself be too wide."]}, "run_times": {"this_property": ["HSE06 single point with band energies (12 atoms, 108 k-points, bands at 8 k-points): 88 s on 16 vCPUs (AMD EPYC).", "r²SCAN single point with independent-particle optics, 2 runs (12 atoms, 140 k-points): 56 s (1 k-point for the optics, 58 empty bands) and 12 min (85 empty bands) on 4 vCPUs (AMD EPYC).", "Together these used 77 vCPU-minutes."]}}